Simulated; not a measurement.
{"formula": "EuSe", "space_group": "Fm-3m", "property": "formation and cohesive energy", "units": {"formation energy": "eV per atom", "cohesive energy": "eV per atom"}, "notes": ["The measured volume is a single paper's, mostly at room temperature, and other papers' can differ from it by 1 or 2%.", "These energies are for 0 K, without zero-point motion, and without spin–orbit coupling unless their method names it.", "The starting structure is a measured one from the Crystallography Open Database, with 2 atoms in the primitive cell.", "Each ground state has the lowest of a few collinear magnetic orders, which needn't be the real crystal's.", "A method without structure_from relaxed the crystal itself. Its time sums all of its runs on this crystal, with any search of magnetic orders. A method with structure_from starts from that ground state, whose runs its time leaves out, and so does one with relaxed_again_from, which then relaxes the crystal by its own method. Runs on elements and free atoms, which many crystals share, are mostly left out too. Machines differ, so like runs' times can differ severalfold. K-points are counted before symmetry."], "notes_on_several_methods": [{"methods": ["LDA", "AM05", "BLYP", "PBE", "PBEsol", "revPBE", "RPBE", "BEEF-vdW", "optB86b-vdW", "optB88-vdW", "PBE+D3", "rev-vdW-DF2", "revPBE+D3", "rVV10", "vdW-DF-cx", "vdW-DF2", "vdW-DF3-opt2", "LAK", "r²SCAN", "r²SCAN+D3", "r²SCAN+D4", "r²SCAN+rVV10"], "note": "The ground state's runs didn't search the filling of the open d or f shell, so a state of lower energy, perhaps with a gap, may have been missed."}], "calculated": {"the local density approximation": [{"method": "LDA", "program": "our DFT code", "notes": ["Its PAW files were made for PBE, and in tests two programs' LDA formation energies typically differed by 0.01 eV per atom, and by 0.02 in oxides."], "values": {"formation energy": -2.126}, "volume_above_measured_percent": -13.7, "magnetic_order": "ferromagnetic", "vCPU_hours": 0.53, "longest_run": "Our DFT code, LDA relaxation (8 atoms, 1,024 k-points, spin-polarised, 4 steps): 50 s on 16 vCPUs (AMD EPYC)"}], "GGAs": [{"method": "AM05", "program": "VASP 6.6.1", "values": {"formation energy": -2.039}, "volume_above_measured_percent": -9.6, "magnetic_order": "ferromagnetic"}, {"method": "BLYP", "program": "our DFT code", "values": {"formation energy": -2.092}, "volume_above_measured_percent": 3.2, "magnetic_order": "ferromagnetic", "vCPU_hours": 0.41, "longest_run": "Our DFT code, BLYP relaxation (2 atoms, 16×16×16 k-mesh, spin-polarised, 2 steps): 29 s on 4 vCPUs (Intel Xeon)"}, {"method": "PBE", "program": "VASP 6.6.1", "values": {"formation energy": -2.044}, "volume_above_measured_percent": -4.5, "magnetic_order": "ferromagnetic"}, {"method": "PBE", "program": "our DFT code", "values": {"formation energy": -2.046}, "volume_above_measured_percent": -3.9, "magnetic_order": "ferromagnetic", "vCPU_hours": 0.47, "longest_run": "Our DFT code, PBE relaxation (4 atoms, 2,048 k-points, spin-polarised, 4 steps): 42 s on 16 vCPUs (Intel Xeon)"}, {"method": "PBEsol", "program": "our DFT code", "values": {"formation energy": -2.086}, "volume_above_measured_percent": -10.2, "magnetic_order": "ferromagnetic", "vCPU_hours": 0.35, "longest_run": "Our DFT code, PBEsol single point (8 atoms, 256 k-points, spin-polarised, light settings): 38 s on 4 vCPUs (Intel Xeon)"}, {"method": "PBEsol", "program": "VASP 6.6.1", "values": {"formation energy": -2.078}, "volume_above_measured_percent": -10.6, "magnetic_order": "ferromagnetic"}, {"method": "revPBE", "program": "our DFT code", "values": {"formation energy": -1.982}, "volume_above_measured_percent": -0.3, "magnetic_order": "ferromagnetic", "vCPU_hours": 0.37, "longest_run": "Our DFT code, revPBE single point (8 atoms, 256 k-points, spin-polarised, light settings): 29 s on 4 vCPUs (Intel Xeon)"}, {"method": "RPBE", "program": "our DFT code", "values": {"formation energy": -1.962}, "volume_above_measured_percent": 1.2, "magnetic_order": "ferromagnetic", "vCPU_hours": 0.62, "longest_run": "Our DFT code, RPBE relaxation (2 atoms, 12×12×12 k-mesh, spin-polarised, 5 steps): 54 s on 4 vCPUs (Intel Xeon)"}], "GGAs with dispersion forces": [{"method": "BEEF-vdW", "program": "VASP 6.6.1", "values": {"formation energy": -2.054}, "volume_above_measured_percent": 1.3, "magnetic_order": "ferromagnetic"}, {"method": "optB86b-vdW", "program": "VASP 6.6.1", "values": {"formation energy": -2.112}, "volume_above_measured_percent": -7.2, "magnetic_order": "ferromagnetic"}, {"method": "optB88-vdW", "program": "VASP 6.6.1", "values": {"formation energy": -2.142}, "volume_above_measured_percent": -5.1, "magnetic_order": "ferromagnetic"}, {"method": "PBE+D3", "program": "our DFT code", "values": {"formation energy": -2.105}, "volume_above_measured_percent": -8.5, "magnetic_order": "ferromagnetic", "vCPU_hours": 0.76, "longest_run": "Our DFT code, PBE+D3 relaxation (4 atoms, 2,048 k-points, spin-polarised, 4 steps): 1.7 min on 16 vCPUs (Intel Xeon)"}, {"method": "rev-vdW-DF2", "program": "VASP 6.6.1", "values": {"formation energy": -2.101}, "volume_above_measured_percent": -6.9, "magnetic_order": "ferromagnetic"}, {"method": "revPBE+D3", "program": "our DFT code", "values": {"formation energy": -2.115}, "volume_above_measured_percent": -9.3, "magnetic_order": "ferromagnetic", "vCPU_hours": 0.39, "longest_run": "Our DFT code, revPBE+D3 relaxation (2 atoms, 12×12×12 k-mesh, spin-polarised, 4 steps): 46 s on 4 vCPUs (Intel Xeon)"}, {"method": "rVV10", "program": "VASP 6.6.1", "values": {"formation energy": -2.049}, "volume_above_measured_percent": -3.8, "magnetic_order": "ferromagnetic"}, {"method": "vdW-DF-cx", "program": "VASP 6.6.1", "values": {"formation energy": -2.11}, "volume_above_measured_percent": -8.9, "magnetic_order": "ferromagnetic"}, {"method": "vdW-DF2", "program": "VASP 6.6.1", "values": {"formation energy": -2.097}, "volume_above_measured_percent": 5.0, "magnetic_order": "ferromagnetic"}, {"method": "vdW-DF3-opt2", "program": "VASP 6.6.1", "values": {"formation energy": -2.102}, "volume_above_measured_percent": -7.6, "magnetic_order": "ferromagnetic"}], "meta-GGAs": [{"method": "LAK", "program": "VASP 6.6.1", "values": {"formation energy": -2.184}, "volume_above_measured_percent": 1.2, "magnetic_order": "ferromagnetic"}, {"method": "r²SCAN", "program": "our DFT code", "values": {"formation energy": -2.331, "cohesive energy": 4.69}, "volume_above_measured_percent": -3.3, "magnetic_order": "ferromagnetic", "vCPU_hours": 0.67, "longest_run": "Our DFT code, r²SCAN single point (8 atoms, 256 k-points, spin-polarised, light settings): 50 s on 4 vCPUs (Intel Xeon)"}, {"method": "r²SCAN", "program": "VASP 6.6.1", "values": {"formation energy": -2.329, "cohesive energy": 4.71}, "volume_above_measured_percent": -3.9, "magnetic_order": "ferromagnetic"}, {"method": "r²SCAN+D3", "program": "our DFT code", "values": {"formation energy": -2.364}, "volume_above_measured_percent": -5.3, "magnetic_order": "ferromagnetic", "vCPU_hours": 1.1, "longest_run": "Our DFT code, r²SCAN+D3 relaxation (4 atoms, 2,048 k-points, spin-polarised, 4 steps): 2.1 min on 16 vCPUs (Intel Xeon)"}, {"method": "r²SCAN+D4", "program": "our DFT code", "values": {"formation energy": -2.347}, "volume_above_measured_percent": -4.4, "magnetic_order": "ferromagnetic", "vCPU_hours": 0.56, "longest_run": "Our DFT code, r²SCAN+D4 single point (8 atoms, 256 k-points, spin-polarised, light settings): 47 s on 4 vCPUs (Intel Xeon)"}, {"method": "r²SCAN+rVV10", "program": "our DFT code", "values": {"formation energy": -2.353, "cohesive energy": 4.9}, "volume_above_measured_percent": -5.4, "magnetic_order": "ferromagnetic", "vCPU_hours": 0.95, "longest_run": "Our DFT code, r²SCAN+rVV10 single point (8 atoms, 1,024 k-points, spin-polarised): 96 s on 16 vCPUs (Intel Xeon)"}], "hybrid functionals": [{"method": "B3LYP", "program": "our DFT code", "values": {"formation energy": -2.314}, "volume_above_measured_percent": 5.3, "magnetic_order": "ferromagnetic", "vCPU_hours": 10, "longest_run": "Our DFT code, B3LYP relaxation (4 atoms, 500 k-points, spin-polarised, 5 steps): 12 min on 16 vCPUs (Intel Xeon)", "notes_on_the_results": {"notes": ["Its formation energy is from distorted bcc Eu (space group Cmme, antiferromagnetic in the lowest state that our search found in B3LYP) and trigonal Se (space group P3_121)."]}}, {"method": "HSE06", "program": "our DFT code", "values": {"formation energy": -2.243}, "volume_above_measured_percent": 1.1, "magnetic_order": "ferromagnetic", "vCPU_hours": 9.5, "longest_run": "Our DFT code, HSE06 relaxation (4 atoms, 500 k-points, spin-polarised, 4 steps): 16 min on 16 vCPUs (Intel Xeon)", "notes_on_the_results": {"notes": ["Its formation energy is from distorted bcc Eu (space group Cmme, antiferromagnetic in the lowest state that our search found in HSE06) and trigonal Se (space group P3_121)."]}}, {"method": "HSE06+D3", "program": "our DFT code", "values": {"formation energy": -2.36}, "volume_above_measured_percent": -4.9, "magnetic_order": "ferromagnetic", "vCPU_hours": 14, "longest_run": "Our DFT code, HSE06+D3 relaxation (4 atoms, 500 k-points, spin-polarised, 3 steps): 26 min on 16 vCPUs (Intel Xeon)", "notes_on_the_results": {"notes": ["Its formation energy is from distorted bcc Eu (space group Cmme, antiferromagnetic in the lowest state that our search found in HSE06+D3) and trigonal Se (space group P3_121)."]}}, {"method": "HSEsol", "program": "our DFT code", "values": {"formation energy": -2.284}, "volume_above_measured_percent": -3.3, "magnetic_order": "ferromagnetic", "vCPU_hours": 19, "longest_run": "Our DFT code, HSEsol relaxation (4 atoms, 500 k-points, spin-polarised, 3 steps): 26 min on 16 vCPUs (Intel Xeon)", "notes_on_the_results": {"notes": ["Its formation energy is from distorted bcc Eu (space group Cmme, antiferromagnetic in the lowest state that our search found in HSEsol) and trigonal Se (space group P3_121)."]}}, {"method": "PBE0", "program": "our DFT code", "values": {"formation energy": -2.262}, "volume_above_measured_percent": 1.1, "magnetic_order": "ferromagnetic", "vCPU_hours": 12, "longest_run": "Our DFT code, PBE0 relaxation (2 atoms, 10×10×10 k-mesh, spin-polarised, 4 steps): 19 min on 16 vCPUs (Intel Xeon)", "notes_on_the_results": {"notes": ["Its formation energy is from distorted bcc Eu (space group Cmme, antiferromagnetic in the lowest state that our search found in PBE0) and trigonal Se (space group P3_121)."]}}, {"method": "r²SCAN0", "program": "our DFT code", "values": {"formation energy": -2.438}, "volume_above_measured_percent": 1.2, "magnetic_order": "antiferromagnetic, undecided", "vCPU_hours": 11, "longest_run": "Our DFT code, r²SCAN0 single point (4 atoms, 500 k-points, spin-polarised): 15 min on 16 vCPUs (Intel Xeon)", "notes_on_the_results": {"notes": ["Its formation energy is from distorted bcc Eu (space group Cmme, antiferromagnetic in the lowest state that our search found in r²SCAN0) and trigonal Se (space group P3_121)."]}}, {"method": "r²SCANh", "program": "our DFT code", "values": {"formation energy": -2.377}, "volume_above_measured_percent": -0.7, "magnetic_order": "ferromagnetic", "vCPU_hours": 8.0, "longest_run": "Our DFT code, r²SCANh relaxation (4 atoms, 500 k-points, spin-polarised, 4 steps): 9.4 min on 16 vCPUs (Intel Xeon)", "notes_on_the_results": {"notes": ["Its formation energy is from distorted bcc Eu (space group Cmme, antiferromagnetic in the lowest state that our search found in r²SCANh) and trigonal Se (space group P3_121)."]}}]}, "without_a_value": [{"methods": ["r²SCAN in ABINIT"], "why": "It ran, and gave no value of this that we count."}, {"methods": ["SCAN in VASP"], "why": "Our set-up doesn't run it."}, {"methods": ["revTPSS in VASP"], "why": "Our set-up doesn't run it."}, {"methods": ["MS2 in VASP"], "why": "Our set-up doesn't run it."}, {"methods": ["r²SCAN-L in VASP"], "why": "Our set-up doesn't run it."}, {"methods": ["OFR2 in VASP"], "why": "Our set-up doesn't run it."}]}